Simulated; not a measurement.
{"material": "amorphous Ca₀.₆Ti₀.₄O₁.₄ on 4H-SiC", "family": "amorphous insulators on GaN and silicon carbide", "design": {"channel": "4H-SiC", "host": "Ca", "guest": "Ti", "share": 0.4, "nitrogen": 0}, "what": "one cell of amorphous Ca₀.₆Ti₀.₄O₁.₄", "formula": "Ca27Ti18O63", "method": "Quenched from the melt with the learned potential PET-MAD, which also gave the vibrations, and relaxed with its cell in r²SCAN (our DFT code). The gap with vibrations is from one snapshot, so its difference from the gap at rest is noisy. A gap is at Γ. It passes over one filled level for every 20 anions, and up to as many empty ones that are spread over fewer than ten atoms. The optical permittivity is from r²SCAN in VASP.", "check_against_measurements": {"summary": "Barriers for holes were compared with 18 photoemission values from three groups, mostly of simple oxides on GaN. A change of insulator within one group's values was 0.63 eV off, against 1.03 eV for predicting no change, but among the metal oxides alone it was hardly better than predicting no change. Barriers for electrons failed the same check (1.6 eV off, no better than no change), and oxynitrides, the interface's own dipole and the other properties are unchecked.", "properties": {"barrier for holes": {"bar": "missed, with an error in a change of 0.63 eV, where 0.5 was allowed and predicting no change gives 1.03", "least_change_taken_as_resolved": "0.65 eV"}}, "failed": {"barrier for electrons": "an error in a change of 1.63 eV, against a bar of 0.50 and 1.60 for predicting no change"}}, "known_limit": "Against 12 measured cases on GaN and SiC, ten of this method's conduction edges were within about 0.8 eV, as often high as low. MgO's was about 3 eV too low, and that of an oxide of Al and Ti 1.5 eV too high. So a change in the barrier for electrons between insulators was no better than predicting none.", "caveats": ["By our own rule, a cell is partly crystallised if its cations' strongest Bragg peak is over half a perfect crystal's. Glassy ones have 0.15 to 0.4 of it, and some lie between.", "The hybrid's gaps of these glasses can miss those of real films by about 2 eV either way. Silica's is 9.9 eV against a measured 8.9 (Afanas'ev and Stesmans, 2000), and MgO's barriers on GaN are 2.3 eV for holes and 0.1 for electrons, against a measured 1.2 and 2.8 (Supardan and colleagues, 2019)."], "quench_ps": 13.8, "partly_crystallised": false, "density_g_cm3": 2.961, "optical_permittivity_zz": 3.336, "gap_ev": {"r2scan": 4.13, "hse06": 5.166, "dielectric_dependent_pbe0": 6.353, "dielectric_dependent_pbe0_with_vibrations": 5.872}, "cations": {"Ca": {"anions_around": 5.778, "median_bond_angstrom": 2.366}, "Ti": {"anions_around": 4.778, "median_bond_angstrom": 1.857}}, "largest_force_left_ev_angstrom": 0.029, "structure_from_learned_potential": {"lattice_angstrom": [[11.836, 0.0, 0.0], [0.0, 11.836, 0.0], [0.0, 0.0, 11.836]], "sites_fractional": [["O", 0.3598, 0.1431, 0.4291], ["Ca", 0.2248, 0.3951, 0.0617], ["O", 0.1507, 0.9652, 0.7568], ["O", 0.3734, 0.5406, 0.096], ["Ca", 0.9554, 0.0534, 0.3694], ["Ca", 0.7496, 0.0321, 0.1342], ["O", 0.2444, 0.7093, 0.4006], ["Ti", 0.0344, 0.2373, 0.5414], ["Ca", 0.5082, 0.2151, 0.1273], ["O", 0.0936, 0.547, 0.0082], ["O", 0.6404, 0.4581, 0.6711], ["Ti", 0.2562, 0.1049, 0.0325], ["Ca", 0.8987, 0.5376, 0.3912], ["O", 0.0133, 0.818, 0.8937], ["O", 0.9032, 0.9771, 0.7851], ["O", 0.5587, 0.1853, 0.9423], ["Ca", 0.7873, 0.5881, 0.0575], ["Ca", 0.4081, 0.8095, 0.4295], ["O", 0.1319, 0.1688, 0.9501], ["O", 0.8223, 0.4034, 0.0652], ["O", 0.2213, 0.6818, 0.8383], ["O", 0.5249, 0.6623, 0.5257], ["O", 0.7845, 0.6931, 0.4301], ["O", 0.1197, 0.7467, 0.1816], ["O", 0.1066, 0.9216, 0.3521], ["Ca", 0.3024, 0.8558, 0.8104], ["Ti", 0.486, 0.0572, 0.3416], ["O", 0.0893, 0.1805, 0.4054], ["O", 0.0124, 0.7747, 0.6487], ["O", 0.6258, 0.6079, 0.1465], ["O", 0.3797, 0.945, 0.3081], ["O", 0.6774, 0.1254, 0.684], ["O", 0.1409, 0.2169, 0.6451], ["Ca", 0.3206, 0.5404, 0.3011], ["Ti", 0.8612, 0.902, 0.9391], ["Ti", 0.1191, 0.7737, 0.3397], ["Ti", 0.9902, 0.4591, 0.6561], ["O", 0.9023, 0.3719, 0.3025], ["O", 0.3506, 0.104, 0.1532], ["O", 0.4519, 0.6936, 0.2728], ["Ti", 0.1376, 0.5544, 0.8482], ["O", 0.3844, 0.5467, 0.6842], ["Ca", 0.4943, 0.4507, 0.5517], ["Ti", 0.0106, 0.1596, 0.0651], ["O", 0.5732, 0.0317, 0.2036], ["O", 0.3422, 0.2477, 0.9879], ["O", 0.8729, 0.9131, 0.4646], ["O", 0.9208, 0.9497, 0.0689], ["Ti", 0.8843, 0.7745, 0.5159], ["Ca", 0.2257, 0.0678, 0.31], ["O", 0.6029, 0.2853, 0.5017], ["Ti", 0.061, 0.6016, 0.1497], ["Ca", 0.4292, 0.9265, 0.1255], ["Ca", 0.264, 0.3631, 0.6777], ["O", 0.7172, 0.9634, 0.9527], ["O", 0.2413, 0.4451, 0.8703], ["Ca", 0.7855, 0.9926, 0.6157], ["Ti", 0.028, 0.8829, 0.7567], ["O", 0.0378, 0.3017, 0.1104], ["Ca", 0.7588, 0.2871, 0.6255], ["O", 0.9084, 0.1698, 0.9472], ["O", 0.7451, 0.3329, 0.8301], ["Ca", 0.3886, 0.576, 0.8885], ["Ti", 0.4802, 0.6476, 0.1294], ["O", 0.2857, 0.9616, 0.9814], ["O", 0.3279, 0.785, 0.6171], ["O", 0.7043, 0.4705, 0.4122], ["Ca", 0.7241, 0.141, 0.8624], ["Ca", 0.6247, 0.7782, 0.9082], ["O", 0.5506, 0.999, 0.4619], ["O", 0.8096, 0.7592, 0.9515], ["Ca", 0.0419, 0.1396, 0.7878], ["O", 0.2812, 0.3253, 0.26], ["O", 0.1367, 0.5161, 0.6784], ["O", 0.1295, 0.0651, 0.1335], ["Ca", 0.7051, 0.6155, 0.5867], ["Ca", 0.6254, 0.6259, 0.3387], ["Ti", 0.6217, 0.3474, 0.3613], ["Ca", 0.8753, 0.6745, 0.7835], ["Ca", 0.1657, 0.6791, 0.5817], ["Ca", 0.9176, 0.3627, 0.9108], ["O", 0.5101, 0.4209, 0.8885], ["O", 0.475, 0.7625, 0.0269], ["O", 0.4175, 0.2486, 0.7342], ["Ti", 0.3736, 0.2913, 0.3753], ["Ca", 0.5105, 0.1418, 0.5955], ["O", 0.6916, 0.2885, 0.227], ["O", 0.0167, 0.7033, 0.4331], ["Ca", 0.0891, 0.3417, 0.3062], ["O", 0.5079, 0.2227, 0.3127], ["O", 0.1398, 0.5148, 0.2442], ["O", 0.9463, 0.3198, 0.7067], ["O", 0.0243, 0.3944, 0.5066], ["Ca", 0.1034, 0.8862, 0.0551], ["Ti", 0.8409, 0.3101, 0.1847], ["O", 0.8856, 0.5579, 0.6069], ["O", 0.3281, 0.3774, 0.495], ["O", 0.7071, 0.5862, 0.864], ["Ti", 0.4523, 0.2725, 0.8793], ["O", 0.9195, 0.6063, 0.1942], ["O", 0.4817, 0.7398, 0.7896], ["Ti", 0.6514, 0.4501, 0.8212], ["Ti", 0.4361, 0.6847, 0.6545], ["O", 0.9793, 0.5221, 0.8176], ["O", 0.9068, 0.1471, 0.5493], ["O", 0.8903, 0.1503, 0.1898], ["O", 0.4892, 0.4347, 0.3489], ["O", 0.7868, 0.7838, 0.6437]]}, "structure_after_r2scan": {"lattice_angstrom": [[12.053, -0.02, 0.039], [-0.02, 11.728, 0.026], [0.039, 0.026, 11.71]], "sites_fractional": [["O", 0.3644, 0.1478, 0.4281], ["Ca", 0.2287, 0.3991, 0.0634], ["O", 0.1468, 0.9635, 0.7563], ["O", 0.3752, 0.5385, 0.0966], ["Ca", 0.9606, 0.0528, 0.37], ["Ca", 0.7484, 0.0331, 0.143], ["O", 0.2421, 0.71, 0.3999], ["Ti", 0.0349, 0.2396, 0.5413], ["Ca", 0.5007, 0.2086, 0.1168], ["O", 0.0966, 0.5494, 0.0085], ["O", 0.6388, 0.4566, 0.6726], ["Ti", 0.2523, 0.1019, 0.03], ["Ca", 0.8956, 0.5337, 0.3944], ["O", 0.0065, 0.813, 0.8907], ["O", 0.9032, 0.9791, 0.7839], ["O", 0.5488, 0.1854, 0.9272], ["Ca", 0.7874, 0.5883, 0.0645], ["Ca", 0.4062, 0.8087, 0.4281], ["O", 0.1271, 0.1597, 0.9476], ["O", 0.8227, 0.4023, 0.0711], ["O", 0.2222, 0.6857, 0.8382], ["O", 0.5264, 0.66, 0.5277], ["O", 0.7819, 0.6903, 0.4346], ["O", 0.1166, 0.7498, 0.1805], ["O", 0.1099, 0.9234, 0.3584], ["Ca", 0.2995, 0.8597, 0.8051], ["Ti", 0.4854, 0.0588, 0.3391], ["O", 0.0925, 0.182, 0.4062], ["O", 0.0113, 0.7739, 0.6456], ["O", 0.6259, 0.6011, 0.1513], ["O", 0.3793, 0.9468, 0.3089], ["O", 0.6804, 0.1273, 0.684], ["O", 0.1391, 0.2203, 0.6461], ["Ca", 0.3198, 0.5414, 0.311], ["Ti", 0.8603, 0.9052, 0.9395], ["Ti", 0.1181, 0.775, 0.3401], ["Ti", 0.9887, 0.4603, 0.6596], ["O", 0.9096, 0.367, 0.3065], ["O", 0.3488, 0.1016, 0.149], ["O", 0.4521, 0.692, 0.2756], ["Ti", 0.1395, 0.5563, 0.8472], ["O", 0.3834, 0.5455, 0.6851], ["Ca", 0.4934, 0.4435, 0.5572], ["Ti", 0.0093, 0.1538, 0.0653], ["O", 0.5684, 0.0296, 0.1983], ["O", 0.3367, 0.2464, 0.9794], ["O", 0.8708, 0.9132, 0.4614], ["O", 0.9262, 0.9549, 0.0654], ["Ti", 0.8832, 0.7737, 0.5152], ["Ca", 0.2281, 0.0697, 0.3118], ["O", 0.6028, 0.2809, 0.5011], ["Ti", 0.0624, 0.6018, 0.1511], ["Ca", 0.4246, 0.9213, 0.1249], ["Ca", 0.2602, 0.369, 0.6692], ["O", 0.7196, 0.968, 0.9571], ["O", 0.2424, 0.4479, 0.8691], ["Ca", 0.7899, 0.9958, 0.6156], ["Ti", 0.0245, 0.8828, 0.7544], ["O", 0.0349, 0.2983, 0.1102], ["Ca", 0.7586, 0.2934, 0.6249], ["O", 0.9066, 0.1705, 0.9483], ["O", 0.7451, 0.3366, 0.8343], ["Ca", 0.3875, 0.5806, 0.891], ["Ti", 0.4832, 0.6421, 0.1327], ["O", 0.2831, 0.9577, 0.979], ["O", 0.3291, 0.7857, 0.6156], ["O", 0.7088, 0.4625, 0.4094], ["Ca", 0.7211, 0.1447, 0.8653], ["Ca", 0.6264, 0.7805, 0.9081], ["O", 0.5492, 0.9999, 0.4602], ["O", 0.8071, 0.7612, 0.9574], ["Ca", 0.0366, 0.1411, 0.7865], ["O", 0.2835, 0.3229, 0.2545], ["O", 0.135, 0.5203, 0.6781], ["O", 0.1312, 0.0619, 0.1351], ["Ca", 0.7031, 0.6216, 0.5979], ["Ca", 0.622, 0.6181, 0.3457], ["Ti", 0.6243, 0.3419, 0.3588], ["Ca", 0.8769, 0.6743, 0.7897], ["Ca", 0.1661, 0.6829, 0.5816], ["Ca", 0.9167, 0.3634, 0.9152], ["O", 0.5082, 0.424, 0.8903], ["O", 0.48, 0.758, 0.0289], ["O", 0.4185, 0.2615, 0.7207], ["Ti", 0.377, 0.2957, 0.3695], ["Ca", 0.5165, 0.14, 0.5968], ["O", 0.7026, 0.2731, 0.2341], ["O", 0.0139, 0.7031, 0.4305], ["Ca", 0.0928, 0.343, 0.3047], ["O", 0.5075, 0.225, 0.3026], ["O", 0.1455, 0.5156, 0.2427], ["O", 0.9448, 0.3194, 0.7089], ["O", 0.0271, 0.3979, 0.5076], ["Ca", 0.103, 0.8842, 0.0468], ["Ti", 0.848, 0.3047, 0.1887], ["O", 0.88, 0.5535, 0.6118], ["O", 0.3252, 0.391, 0.4833], ["O", 0.7068, 0.5896, 0.8612], ["Ti", 0.4455, 0.278, 0.871], ["O", 0.9228, 0.602, 0.196], ["O", 0.4835, 0.7408, 0.7887], ["Ti", 0.6499, 0.4514, 0.8244], ["Ti", 0.4357, 0.6842, 0.6543], ["O", 0.9817, 0.522, 0.8204], ["O", 0.9101, 0.1475, 0.5491], ["O", 0.8951, 0.1434, 0.1949], ["O", 0.4951, 0.4353, 0.3497], ["O", 0.7905, 0.7865, 0.6478]]}, "run_times": ["r²SCAN and HSE06 on the channel's crystal in our DFT code (8 atoms): 8 s on 16 vCPUs (Intel Xeon).", "melt, quench and vibrations of the glass with PET-MAD, 6 runs (108 atoms): 1,828 to 1,943 s each on 4 vCPUs (AMD EPYC).", "r²SCAN relaxation of the glass in our DFT code, 6 runs (108 atoms): 170 to 753 s each on 16 vCPUs (AMD EPYC, Intel Xeon).", "levels of the glass in our DFT code, once with HSE06 and twice with dielectric-dependent PBE0, 6 runs (108 atoms): 351 to 775 s each on 16 vCPUs (AMD EPYC, Intel Xeon).", "melt and quench of the insulator on the channel with PET-MAD, 10 runs (281 atoms): 707 to 1,510 s each on 16 vCPUs (AMD EPYC, Intel Xeon).", "r²SCAN relaxation of the stack in our DFT code, 10 runs (377 atoms): 262 to 895 s each on 16 vCPUs (AMD EPYC, Intel Xeon)."]}